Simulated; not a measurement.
{"formula": "MgCr3(SO4)6", "space_group": "R3", "property": "magnetic ordering temperature, exchange couplings and magnons", "method": {"name": "r²SCAN+U (U = 1 eV on Cr) fit to collinear orders' energies, with a classical Monte Carlo", "program": "The DFT code and UppASD 6.0.2", "known_error": "On oxides and fluorides with a U it was mostly too low, and came within a quarter of the measured ordering temperature for 7 of 9 in our first test but only 1 of 11 in a second, where it gave 0.1 to 2 times the measured one, and it was far too high for a ferromagnetic iodide."}, "notes": ["The couplings are from the energies of collinear orders, with the relaxed crystal held. 20 runs were made, in cells of up to 68 atoms. The k-meshes have 24 to 64 points.", "The Curie–Weiss temperature is much rougher than an ordering temperature, and can have the wrong sign where couplings compete.", "A coupling's neighbours are the number of such pairs that an atom of its first site has, on average.", "With a U the couplings and magnons may still be too strong. Classical spins order too low, which can hide that in the temperature.", "An element's sites are numbered as they come in the structure.", "The remaining notes are on the crystal's structure and ground state.", "In our tests on oxides, the gap in r²SCAN with a U missed measured ones by 0.5 eV on average, and was about as often too wide as too narrow.", "r²SCAN+U can choose the wrong magnetic order, or give one to a crystal that really has none."], "caution": "Some of these results are doubtful; see the notes after them.", "values": {"curie_temperature_K": 43, "mean_field_temperature_K": 92, "curie_weiss_temperature_K": 74, "model_keeps_the_order": true, "magnon_bandwidth_meV": 43, "spin_wave_stiffness_meV_Å2": 45, "exchange_stiffness_pJ_per_m": 0.34, "mean_spins_with_what_they_induce_μB": {"Cr1": 3.0, "Cr2": 2.0, "Cr3": 3.0}, "chief_couplings": [{"pair": "Cr2–Cr3", "distance_Å": 4.52, "neighbours": 1, "J_meV": 16.5}, {"pair": "Cr2–Cr3", "distance_Å": 5.51, "neighbours": 3, "J_meV": 1.4}, {"pair": "Cr1–Cr2", "distance_Å": 4.73, "neighbours": 3, "J_meV": 3.2}, {"pair": "Cr1–Cr2", "distance_Å": 6.79, "neighbours": 1, "J_meV": 0.28}, {"pair": "Cr1–Cr3", "distance_Å": 5.87, "neighbours": 3, "J_meV": 0.8}, {"pair": "Cr1–Cr3", "distance_Å": 6.1, "neighbours": 3, "J_meV": 0.6}, {"pair": "Cr1–Cr1", "distance_Å": 8.13, "neighbours": 6, "J_meV": -0.19}, {"pair": "Cr1–Cr1", "distance_Å": 8.77, "neighbours": 6, "J_meV": -0.14}, {"pair": "Cr2–Cr2", "distance_Å": 8.13, "neighbours": 6, "J_meV": -0.2}]}, "structure": {"cell": {"a": 8.126, "c": 22.241}, "sites": [["Mg", "3a", 0, 0, 0.0002], ["Cr", "3a", 0, 0, 0.2055], ["Cr", "3a", 0, 0, 0.5108], ["Cr", "3a", 0, 0, 0.7138], ["S", "9b", 0.0422, 0.6683, 0.7758], ["S", "9b", 0.0459, 0.3746, 0.2734], ["O", "9b", 0.021, 0.8056, 0.053], ["O", "9b", 0.039, 0.2155, 0.9448], ["O", "9b", 0.082, 0.2182, 0.5604], ["O", "9b", 0.0983, 0.2317, 0.2563], ["O", "9b", 0.1405, 0.459, 0.331], ["O", "9b", 0.1664, 0.7075, 0.4361], ["O", "9b", 0.1902, 0.7531, 0.8232], ["O", "9b", 0.1913, 0.7484, 0.1288]], "relaxed_in": "r²SCAN+U (U = 1 eV on Cr)", "starting_structure": "a calculated one from the Materials Project"}, "ground_state": {"method": "r²SCAN+U", "program": "dft", "energy_above_hull_meV_per_atom": 13, "magnetic_order": "ferromagnetic"}, "notes_on_the_results": {"notes": ["They are fitted to E = −Σ J e·e over pairs of unit vectors, so a positive J favours parallel spins. There are 12 couplings, out to 8.8 Å, which take in those of longer bonds. Of the couplings, 3 are too small to tell from none, and taken as none. The fit misses the energies by 0.11 meV per spin, where those energies span 20 meV per spin. With only 7 of the couplings it misses by 0.21, so the others may be standing in for something else, and the results are rough.", "All of one atom's couplings add up to: Cr1 +12.1, Cr2 +29.4, Cr3 +24.7 meV.", "In the model this order is stable against every small turn, so no spiral, canting or other order lies lower.", "The magnons are from linear spin-wave theory without anisotropy. Their stiffness is the geometric mean of three principal values that run from 38 to 62 meV Å².", "With the same couplings, quantum spins that all had one S would have mean-field and Curie–Weiss temperatures (S + 1)/S times as large as these classical ones. But the model's moments differ in size, and if the real spins do too, no such factor holds."]}, "run_times": {"this_property": ["r²SCAN+U single point, 20 runs (spin-polarised): from 23 s (34 atoms, 4×4×4 k-mesh) to 3.3 min (68 atoms, 24 k-points) on 16 vCPUs, summing to 19 min.", "UppASD, classical Heisenberg Monte Carlo temperature scan with the model's ground state and spin waves (3 spins and 23 couplings per cell, supercells of some thousands of spins): 21 s on 16 vCPUs (AMD EPYC).", "Together these used 5.2 vCPU-hours."]}}